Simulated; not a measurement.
{"formula": "HfW2Fe9", "space_group": "R-3m", "property": "plasma frequency and Fermi velocity", "method": {"name": "r²SCAN", "program": "The DFT code and BoltzTraP2 26.3.1", "known_error": "In our tests on 28 metals, its plasma frequencies missed the measured ones by 13% in the median and were mostly too high, most of all in the magnets Fe and FeSn, at 1.7 and 2.6 times the measured."}, "notes": ["BoltzTraP2 interpolated the bands from 396 irreducible k-points. The sums over the Fermi surface are at 300 K, without spin–orbit coupling. The plasma frequency is Drude's, unscreened. All electrons are taken to have one mean free path λ, which isn't calculated. Correlations that make electrons heavier are left out.", "These are the figures of the magnetic order that is given, and can change much with that order.", "The remaining notes are on the crystal's structure and ground state.", "r²SCAN puts the magnetic metals Cr, Fe and Co too low in energy beside many of their compounds, so one that has been made can seem unstable, most of all where that element is among its competing phases.", "r²SCAN can give a metal moments that are too large, or that the real one lacks, and can choose the wrong order."], "values": {"plasma_frequency_eV": 2.73, "rms_fermi_velocity_1e5_m_per_s": 2.6, "resistivity_times_mean_free_path_1e-16_ohm_m2": 18.6, "lowest_plasma_frequency_eV": 2.69, "highest_plasma_frequency_eV": 2.75, "resistivity_times_mean_free_path_along_best_axis_1e-16_ohm_m2": 17.9, "resistivity_times_mean_free_path_along_worst_axis_1e-16_ohm_m2": 20.1, "spin_polarisation_of_current_percent": 17}, "structure": {"cell": {"a": 4.81, "c": 23.569}, "sites": [["Hf", "3a", 0, 0, 0], ["W", "6c", 0, 0, 0.1477], ["Fe", "3b", 0, 0, 0.5], ["Fe", "6c", 0, 0, 0.3332], ["Fe", "18h", 0.1654, 0.8346, 0.2481]], "relaxed_in": "r²SCAN", "starting_structure": "a calculated one from the Alexandria database"}, "ground_state": {"method": "r²SCAN", "program": "dft", "energy_above_hull_meV_per_atom": 139, "magnetic_order": "ferromagnetic"}, "notes_on_the_results": {"notes": ["The plasma frequency is 2.75 eV in the ab plane and 2.69 along c, with a root mean square of 2.73.", "The resistivity times λ is 17.9 × 10⁻¹⁶ Ω m² in the ab plane and 20.1 along c, with a harmonic mean of 18.6.", "The mean plasma frequency is 2.09 eV for the majority spin and 1.76 eV for the minority spin, which add in squares. In these sums the two spins have 0.32 and 0.24 states per eV and atom, with root-mean-square velocities of 2.64 and 2.55 × 10⁵ m/s. With one relaxation time, the current's spin polarisation is 17%, in favour of the majority spin."]}, "run_times": {"this_property": ["r²SCAN single point with band energies, 6 runs (12 atoms, 784 k-points, spin-polarised): from 25 s (bands at 198 k-points) to 93 s (bands at 320 k-points) on 16 vCPUs, summing to 6.3 min.", "BoltzTraP2, band interpolation and Boltzmann transport, 3 runs (12 atoms): from 6 s (17 bands, 58 irreducible k-points) to 10 s (19 bands, 396 irreducible k-points) on 4 vCPUs (AMD EPYC), summing to 23 s.", "Together these used 1.7 vCPU-hours."]}}